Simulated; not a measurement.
{"material": "amorphous Al₀.₇B₀.₃O₀.₉₁N₀.₃₉ on GaN", "family": "amorphous insulators on GaN and silicon carbide", "design": {"channel": "GaN", "host": "Al", "guest": "B", "share": 0.3, "nitrogen": 0.3}, "what": "one periodic stack of amorphous Al₀.₇B₀.₃O₀.₉₁N₀.₃₉ and GaN(0001), with two interfaces", "formula": "Al42Ga120B18H18N146O60", "method": "Quenched from the melt with the learned potential PET-MAD, and partly relaxed in r²SCAN with the channel's inner planes held. The barriers use this stack's line-up, HSE06 edges for the channel, and dielectric-dependent PBE0 edges for the vibrating glass. The channel is two mirrored halves, whose backs are capped with hydrogen and face each other across a gap.", "check_against_measurements": {"summary": "Barriers for holes were compared with 18 photoemission values from three groups, mostly of simple oxides on GaN. A change of insulator within one group's values was 0.63 eV off, against 1.03 eV for predicting no change, but among the metal oxides alone it was hardly better than predicting no change. Barriers for electrons failed the same check (1.6 eV off, no better than no change), and oxynitrides, the interface's own dipole and the other properties are unchecked.", "properties": {"barrier for holes": {"bar": "missed, with an error in a change of 0.63 eV, where 0.5 was allowed and predicting no change gives 1.03", "least_change_taken_as_resolved": "0.65 eV"}}, "failed": {"barrier for electrons": "an error in a change of 1.63 eV, against a bar of 0.50 and 1.60 for predicting no change"}}, "known_limit": "Against 12 measured cases on GaN and SiC, ten of this method's conduction edges were within about 0.8 eV, as often high as low. MgO's was about 3 eV too low, and that of an oxide of Al and Ti 1.5 eV too high. So a change in the barrier for electrons between insulators was no better than predicting none.", "caveats": ["By our own rule, a cell is partly crystallised if its cations' strongest Bragg peak is over half a perfect crystal's. Glassy ones have 0.15 to 0.4 of it, and some lie between.", "The hybrid's gaps of these glasses can miss those of real films by about 2 eV either way. Silica's is 9.9 eV against a measured 8.9 (Afanas'ev and Stesmans, 2000), and MgO's barriers on GaN are 2.3 eV for holes and 0.1 for electrons, against a measured 1.2 and 2.8 (Supardan and colleagues, 2019)."], "against_photoemission": "This very pair wasn't compared. In the check's Al₂O₃ on GaN, the insulator's conduction edge over the channel's valence edge is 0.13 eV above the median of 3 series of measurements (whose values span 0.8 eV), and the barrier for holes is within 0.1 eV of the median of 2 series of measurements (whose values span 0.8 eV). Nitrogen moves the valence edge, and this design may miss by another amount.", "quench_ps": 13.8, "partly_crystallised": false, "strongest_bragg_peak_of_the_cations": 0.203, "barriers_ev": {"electrons": 3.77, "holes": -0.493}, "r2scan_gap_at_one_k_point_ev": 0.183, "largest_force_left_ev_angstrom": 0.087, "structure_from_learned_potential": {"lattice_angstrom": [[9.567, 5.524, 0.0], [-9.567, 5.524, 0.0], [0.0, 0.0, 47.214]], "sites_fractional": [["Ga", 0.0031, 0.4943, 0.5931], ["Ga", 0.166, 0.8303, 0.5919], ["Ga", 0.9949, 0.9932, 0.5918], ["Ga", 0.1535, 0.3227, 0.593], ["Ga", 0.332, 0.6686, 0.5955], ["Ga", 0.3267, 0.1612, 0.5975], ["Ga", 0.4967, 0.4886, 0.5936], ["Ga", 0.656, 0.8212, 0.594], ["Ga", 0.5015, 0.9979, 0.5928], ["Ga", 0.6636, 0.3242, 0.5945], ["Ga", 0.8314, 0.6621, 0.5916], ["Ga", 0.8279, 0.1568, 0.5926], ["N", 0.1652, 0.6639, 0.5801], ["N", 0.3324, 0.9991, 0.5811], ["N", 0.1641, 0.1617, 0.5812], ["N", 0.3281, 0.4933, 0.5832], ["N", 0.4986, 0.8307, 0.5799], ["N", 0.495, 0.3222, 0.581], ["N", 0.6615, 0.6582, 0.5802], ["N", 0.8252, 0.9877, 0.5803], ["N", 0.6663, 0.1633, 0.5796], ["N", 0.8324, 0.4936, 0.5822], ["N", 0.9984, 0.8283, 0.5795], ["N", 0.9914, 0.3254, 0.5788], ["Ga", 0.1671, 0.6665, 0.5388], ["Ga", 0.3338, 0.0011, 0.5394], ["Ga", 0.1677, 0.1665, 0.5392], ["Ga", 0.3328, 0.4996, 0.54], ["Ga", 0.5, 0.8331, 0.5388], ["Ga", 0.499, 0.3311, 0.5395], ["Ga", 0.6658, 0.666, 0.5387], ["Ga", 0.8318, 0.9982, 0.5388], ["Ga", 0.6668, 0.1665, 0.5386], ["Ga", 0.8332, 0.4984, 0.5394], ["Ga", 0.0002, 0.8329, 0.5382], ["Ga", 0.9988, 0.3324, 0.5382], ["N", 0.0, 0.5, 0.5257], ["N", 0.1667, 0.8333, 0.5257], ["N", 0.0, 0.0, 0.5257], ["N", 0.1667, 0.3333, 0.5257], ["N", 0.3333, 0.6667, 0.5257], ["N", 0.3333, 0.1667, 0.5257], ["N", 0.5, 0.5, 0.5257], ["N", 0.6667, 0.8333, 0.5257], ["N", 0.5, 0.0, 0.5257], ["N", 0.6667, 0.3333, 0.5257], ["N", 0.8333, 0.6667, 0.5257], ["N", 0.8333, 0.1667, 0.5257], ["Ga", 0.0, 0.5, 0.4842], ["Ga", 0.1667, 0.8333, 0.4842], ["Ga", 0.0, 0.0, 0.4842], ["Ga", 0.1667, 0.3333, 0.4842], ["Ga", 0.3333, 0.6667, 0.4842], ["Ga", 0.3333, 0.1667, 0.4842], ["Ga", 0.5, 0.5, 0.4842], ["Ga", 0.6667, 0.8333, 0.4842], ["Ga", 0.5, 0.0, 0.4842], ["Ga", 0.6667, 0.3333, 0.4842], ["Ga", 0.8333, 0.6667, 0.4842], ["Ga", 0.8333, 0.1667, 0.4842], ["N", 0.1667, 0.6667, 0.4707], ["N", 0.3333, 1.0, 0.4707], ["N", 0.1667, 0.1667, 0.4707], ["N", 0.3333, 0.5, 0.4707], ["N", 0.5, 0.8333, 0.4707], ["N", 0.5, 0.3333, 0.4707], ["N", 0.6667, 0.6667, 0.4707], ["N", 0.8333, 1.0, 0.4707], ["N", 0.6667, 0.1667, 0.4707], ["N", 0.8333, 0.5, 0.4707], ["N", 0.0, 0.8333, 0.4707], ["N", 1.0, 0.3333, 0.4707], ["Ga", 0.1667, 0.6667, 0.4292], ["Ga", 0.3333, 1.0, 0.4292], ["Ga", 0.1667, 0.1667, 0.4292], ["Ga", 0.3333, 0.5, 0.4292], ["Ga", 0.5, 0.8333, 0.4292], ["Ga", 0.5, 0.3333, 0.4292], ["Ga", 0.6667, 0.6667, 0.4292], ["Ga", 0.8333, 1.0, 0.4292], ["Ga", 0.6667, 0.1667, 0.4292], ["Ga", 0.8333, 0.5, 0.4292], ["Ga", 0.0, 0.8333, 0.4292], ["Ga", 1.0, 0.3333, 0.4292], ["N", 0.0, 0.5, 0.4157], ["N", 0.1667, 0.8333, 0.4157], ["N", 0.0, 0.0, 0.4157], ["N", 0.1667, 0.3333, 0.4157], ["N", 0.3333, 0.6667, 0.4157], ["N", 0.3333, 0.1667, 0.4157], ["N", 0.5, 0.5, 0.4157], ["N", 0.6667, 0.8333, 0.4157], ["N", 0.5, 0.0, 0.4157], ["N", 0.6667, 0.3333, 0.4157], ["N", 0.8333, 0.6667, 0.4157], ["N", 0.8333, 0.1667, 0.4157], ["Ga", 0.0, 0.5, 0.3742], ["Ga", 0.1667, 0.8333, 0.3742], ["Ga", 0.0, 0.0, 0.3742], ["Ga", 0.1667, 0.3333, 0.3742], ["Ga", 0.3333, 0.6667, 0.3742], ["Ga", 0.3333, 0.1667, 0.3742], ["Ga", 0.5, 0.5, 0.3742], ["Ga", 0.6667, 0.8333, 0.3742], ["Ga", 0.5, 0.0, 0.3742], ["Ga", 0.6667, 0.3333, 0.3742], ["Ga", 0.8333, 0.6667, 0.3742], ["Ga", 0.8333, 0.1667, 0.3742], ["N", 0.1667, 0.6667, 0.3607], ["N", 0.3333, 1.0, 0.3607], ["N", 0.1667, 0.1667, 0.3607], ["N", 0.3333, 0.5, 0.3607], ["N", 0.5, 0.8333, 0.3607], ["N", 0.5, 0.3333, 0.3607], ["N", 0.6667, 0.6667, 0.3607], ["N", 0.8333, 1.0, 0.3607], ["N", 0.6667, 0.1667, 0.3607], ["N", 0.8333, 0.5, 0.3607], ["N", 0.0, 0.8333, 0.3607], ["N", 1.0, 0.3333, 0.3607], ["H", 0.3333, 1.0, 0.3391], ["H", 0.1667, 0.1667, 0.3391], ["H", 0.3333, 0.5, 0.3391], ["H", 0.5, 0.8333, 0.3391], ["H", 0.6667, 0.6667, 0.3391], ["H", 0.6667, 0.1667, 0.3391], ["H", 0.8333, 0.5, 0.3391], ["H", 0.0, 0.8333, 0.3391], ["H", 1.0, 0.3333, 0.3391], ["Ga", 0.0039, 0.5061, 0.9981], ["Ga", 0.1648, 0.8347, 0.0038], ["Ga", 0.0011, 0.9961, 0.9975], ["Ga", 0.1701, 0.3405, 0.0012], ["Ga", 0.3382, 0.6722, 0.0024], ["Ga", 0.3379, 0.1778, 0.9946], ["Ga", 0.504, 0.5011, 0.0053], ["Ga", 0.6705, 0.8367, 0.0026], ["Ga", 0.5059, 0.0071, 0.0013], ["Ga", 0.6734, 0.3375, 0.003], ["Ga", 0.8372, 0.6742, 0.0016], ["Ga", 0.8383, 0.1685, 0.9951], ["N", 0.1686, 0.6679, 0.0142], ["N", 0.3362, 0.0085, 0.0112], ["N", 0.1686, 0.1694, 0.0111], ["N", 0.3358, 0.504, 0.0156], ["N", 0.504, 0.8398, 0.0147], ["N", 0.5021, 0.3312, 0.0141], ["N", 0.6694, 0.6701, 0.0152], ["N", 0.8396, 0.0065, 0.0122], ["N", 0.6748, 0.1696, 0.0136], ["N", 0.8403, 0.5072, 0.0139], ["N", 0.001, 0.8356, 0.0162], ["N", 0.9992, 0.3363, 0.012], ["Ga", 0.166, 0.6657, 0.0555], ["Ga", 0.3344, 0.0026, 0.0544], ["Ga", 0.167, 0.1662, 0.0537], ["Ga", 0.3326, 0.5001, 0.0563], ["Ga", 0.5006, 0.8342, 0.0558], ["Ga", 0.4992, 0.3311, 0.0554], ["Ga", 0.6679, 0.6677, 0.0562], ["Ga", 0.8358, 0.0027, 0.0542], ["Ga", 0.669, 0.1667, 0.055], ["Ga", 0.8354, 0.5017, 0.0552], ["Ga", 0.9995, 0.8339, 0.0563], ["Ga", 0.9987, 0.3332, 0.0541], ["N", 0.0, 0.5, 0.0686], ["N", 0.1667, 0.8333, 0.0686], ["N", 0.0, 0.0, 0.0686], ["N", 0.1667, 0.3333, 0.0686], ["N", 0.3333, 0.6667, 0.0686], ["N", 0.3333, 0.1667, 0.0686], ["N", 0.5, 0.5, 0.0686], ["N", 0.6667, 0.8333, 0.0686], ["N", 0.5, 0.0, 0.0686], ["N", 0.6667, 0.3333, 0.0686], ["N", 0.8333, 0.6667, 0.0686], ["N", 0.8333, 0.1667, 0.0686], ["Ga", 0.0, 0.5, 0.11], ["Ga", 0.1667, 0.8333, 0.11], ["Ga", 0.0, 0.0, 0.11], ["Ga", 0.1667, 0.3333, 0.11], ["Ga", 0.3333, 0.6667, 0.11], ["Ga", 0.3333, 0.1667, 0.11], ["Ga", 0.5, 0.5, 0.11], ["Ga", 0.6667, 0.8333, 0.11], ["Ga", 0.5, 0.0, 0.11], ["Ga", 0.6667, 0.3333, 0.11], ["Ga", 0.8333, 0.6667, 0.11], ["Ga", 0.8333, 0.1667, 0.11], ["N", 0.1667, 0.6667, 0.1236], ["N", 0.3333, 1.0, 0.1236], ["N", 0.1667, 0.1667, 0.1236], ["N", 0.3333, 0.5, 0.1236], ["N", 0.5, 0.8333, 0.1236], ["N", 0.5, 0.3333, 0.1236], ["N", 0.6667, 0.6667, 0.1236], ["N", 0.8333, 1.0, 0.1236], ["N", 0.6667, 0.1667, 0.1236], ["N", 0.8333, 0.5, 0.1236], ["N", 0.0, 0.8333, 0.1236], ["N", 1.0, 0.3333, 0.1236], ["Ga", 0.1667, 0.6667, 0.165], ["Ga", 0.3333, 1.0, 0.165], ["Ga", 0.1667, 0.1667, 0.165], ["Ga", 0.3333, 0.5, 0.165], ["Ga", 0.5, 0.8333, 0.165], ["Ga", 0.5, 0.3333, 0.165], ["Ga", 0.6667, 0.6667, 0.165], ["Ga", 0.8333, 1.0, 0.165], ["Ga", 0.6667, 0.1667, 0.165], ["Ga", 0.8333, 0.5, 0.165], ["Ga", 0.0, 0.8333, 0.165], ["Ga", 1.0, 0.3333, 0.165], ["N", 0.0, 0.5, 0.1786], ["N", 0.1667, 0.8333, 0.1786], ["N", 0.0, 0.0, 0.1786], ["N", 0.1667, 0.3333, 0.1786], ["N", 0.3333, 0.6667, 0.1786], ["N", 0.3333, 0.1667, 0.1786], ["N", 0.5, 0.5, 0.1786], ["N", 0.6667, 0.8333, 0.1786], ["N", 0.5, 0.0, 0.1786], ["N", 0.6667, 0.3333, 0.1786], ["N", 0.8333, 0.6667, 0.1786], ["N", 0.8333, 0.1667, 0.1786], ["Ga", 0.0, 0.5, 0.22], ["Ga", 0.1667, 0.8333, 0.22], ["Ga", 0.0, 0.0, 0.22], ["Ga", 0.1667, 0.3333, 0.22], ["Ga", 0.3333, 0.6667, 0.22], ["Ga", 0.3333, 0.1667, 0.22], ["Ga", 0.5, 0.5, 0.22], ["Ga", 0.6667, 0.8333, 0.22], ["Ga", 0.5, 0.0, 0.22], ["Ga", 0.6667, 0.3333, 0.22], ["Ga", 0.8333, 0.6667, 0.22], ["Ga", 0.8333, 0.1667, 0.22], ["N", 0.1667, 0.6667, 0.2336], ["N", 0.3333, 1.0, 0.2336], ["N", 0.1667, 0.1667, 0.2336], ["N", 0.3333, 0.5, 0.2336], ["N", 0.5, 0.8333, 0.2336], ["N", 0.5, 0.3333, 0.2336], ["N", 0.6667, 0.6667, 0.2336], ["N", 0.8333, 1.0, 0.2336], ["N", 0.6667, 0.1667, 0.2336], ["N", 0.8333, 0.5, 0.2336], ["N", 0.0, 0.8333, 0.2336], ["N", 1.0, 0.3333, 0.2336], ["H", 0.3333, 1.0, 0.2552], ["H", 0.1667, 0.1667, 0.2552], ["H", 0.3333, 0.5, 0.2552], ["H", 0.5, 0.8333, 0.2552], ["H", 0.6667, 0.6667, 0.2552], ["H", 0.6667, 0.1667, 0.2552], ["H", 0.8333, 0.5, 0.2552], ["H", 0.0, 0.8333, 0.2552], ["H", 1.0, 0.3333, 0.2552], ["O", 0.4575, 0.8754, 0.8194], ["O", 0.2118, 0.9927, 0.9358], ["N", 0.9982, 0.8271, 0.683], ["O", 0.5469, 0.0145, 0.9618], ["B", 0.447, 0.8527, 0.7879], ["O", 0.4691, 0.4828, 0.9667], ["N", 0.1505, 0.4383, 0.6709], ["N", 0.0083, 0.5219, 0.9542], ["N", 0.2578, 0.3901, 0.8616], ["O", 0.7957, 0.1106, 0.6311], ["O", 0.5445, 0.4726, 0.6319], ["Al", 0.2594, 0.1737, 0.675], ["Al", 0.6965, 0.3982, 0.732], ["N", 0.4574, 0.4634, 0.7761], ["O", 0.8089, 0.4889, 0.7595], ["Al", 0.6914, 0.1515, 0.7607], ["O", 0.5235, 0.2383, 0.8017], ["Al", 0.2339, 0.3271, 0.8978], ["O", 0.5927, 0.4288, 0.8765], ["B", 0.8951, 0.4553, 0.7735], ["N", 0.8488, 0.1955, 0.9524], ["O", 0.7075, 0.4593, 0.8328], ["O", 0.839, 0.9486, 0.9189], ["Al", 0.0199, 0.3603, 0.9449], ["B", 0.259, 0.1318, 0.9309], ["Al", 0.3506, 0.533, 0.9501], ["B", 0.4068, 0.3698, 0.9467], ["Al", 0.9456, 0.2597, 0.8019], ["Al", 0.3427, 0.9877, 0.645], ["B", 0.8419, 0.3932, 0.685], ["O", 0.9506, 0.1348, 0.7826], ["N", 0.8321, 0.4812, 0.7025], ["Al", 0.7032, 0.3566, 0.892], ["Al", 0.1367, 0.2726, 0.8341], ["O", 0.2245, 0.1697, 0.9068], ["O", 0.3508, 0.9675, 0.6812], ["B", 0.381, 0.8098, 0.8992], ["B", 0.0846, 0.3903, 0.645], ["N", 0.4908, 0.4662, 0.8332], ["O", 0.658, 0.6001, 0.6815], ["Al", 0.1658, 0.6983, 0.7583], ["Al", 0.1853, 0.8857, 0.6995], ["O", 0.454, 0.6689, 0.675], ["O", 0.3051, 0.8011, 0.7806], ["O", 0.4953, 0.7578, 0.7781], ["O", 0.6274, 0.2165, 0.7337], ["O", 0.8984, 0.9721, 0.7286], ["B", 0.4881, 0.4811, 0.7475], ["O", 0.8388, 0.6922, 0.6311], ["B", 0.376, 0.4844, 0.8443], ["O", 0.6501, 0.2919, 0.6343], ["Al", 0.1976, 0.6127, 0.6577], ["O", 0.8074, 0.652, 0.9624], ["Al", 0.9585, 0.1314, 0.7466], ["Al", 0.4617, 0.7354, 0.7407], ["B", 0.4666, 0.7105, 0.6477], ["N", 0.3392, 0.1585, 0.6394], ["O", 0.1807, 0.398, 0.9625], ["Al", 0.6724, 0.6395, 0.6467], ["O", 0.0617, 0.4937, 0.6307], ["O", 0.5165, 0.8415, 0.9131], ["Al", 0.6878, 0.8729, 0.8949], ["O", 0.1267, 0.8019, 0.9644], ["B", 0.8213, 0.7624, 0.787], ["Al", 0.2046, 0.5676, 0.8176], ["Al", 0.9973, 0.8362, 0.6452], ["O", 0.8271, 0.3476, 0.872], ["O", 0.0369, 0.5426, 0.7753], ["B", 0.2631, 0.0899, 0.8245], ["Al", 0.1675, 0.3273, 0.6968], ["Al", 0.517, 0.6175, 0.7998], ["N", 0.1933, 0.0613, 0.7075], ["B", 0.5993, 0.4555, 0.847], ["O", 0.0645, 0.2731, 0.6297], ["O", 0.5473, 0.0139, 0.7803], ["N", 0.3125, 0.0036, 0.8293], ["Al", 0.9908, 0.9862, 0.6985], ["Al", 0.7301, 0.004, 0.7078], ["B", 0.0538, 0.8642, 0.7566], ["Al", 0.4943, 0.0634, 0.8139], ["N", 0.9394, 0.8073, 0.7746], ["O", 0.1238, 0.3918, 0.809], ["Al", 0.9627, 0.6679, 0.7045], ["B", 0.2499, 0.0472, 0.7343], ["O", 0.0923, 0.273, 0.7287], ["Al", 0.5196, 0.8473, 0.9502], ["Al", 0.6797, 0.1508, 0.6509], ["B", 0.2138, 0.6647, 0.7088], ["Al", 0.1847, 0.6932, 0.9473], ["N", 0.3492, 0.7045, 0.6341], ["O", 0.1626, 0.0029, 0.7579], ["O", 0.6611, 0.8254, 0.9632], ["N", 0.3815, 0.8226, 0.8703], ["Al", 0.2781, 0.8332, 0.8416], ["B", 0.1028, 0.9108, 0.9529], ["Al", 0.5018, 0.0924, 0.7067], ["Al", 0.7983, 0.1881, 0.8593], ["O", 0.9809, 0.9797, 0.6312], ["Al", 0.5144, 0.3129, 0.6491], ["O", 0.2656, 0.7654, 0.9159], ["B", 0.4604, 0.337, 0.7046], ["O", 0.631, 0.0792, 0.6855], ["O", 0.8425, 0.3066, 0.6677], ["Al", 0.6704, 0.1846, 0.9454], ["N", 0.9884, 0.929, 0.9607], ["O", 0.6208, 0.2094, 0.913], ["N", 0.5314, 0.4018, 0.7293], ["O", 0.5054, 0.2588, 0.687], ["O", 0.9445, 0.2038, 0.8386], ["N", 0.1458, 0.6881, 0.6874], ["O", 0.7994, 0.1298, 0.7366], ["O", 0.7414, 0.496, 0.9169], ["N", 0.349, 0.6904, 0.9617], ["Al", 0.6999, 0.3192, 0.8154], ["Al", 0.4238, 0.3283, 0.8028], ["Al", 0.9388, 0.1, 0.6498], ["O", 0.0895, 0.159, 0.6743], ["O", 0.6395, 0.8063, 0.8615], ["O", 0.8371, 0.9977, 0.6789], ["O", 0.5062, 0.0191, 0.6318], ["N", 0.2721, 0.6577, 0.7322], ["N", 0.2412, 0.1951, 0.8182], ["O", 0.1642, 0.8571, 0.6319], ["N", 0.3973, 0.4434, 0.9206], ["N", 0.0806, 0.777, 0.7349], ["Al", 0.8256, 0.5109, 0.949], ["O", 0.7032, 0.3425, 0.9644], ["Al", 0.4959, 0.5601, 0.6943], ["O", 0.7028, 0.7163, 0.799], ["N", 0.8209, 0.3132, 0.7879], ["Al", 0.5989, 0.5314, 0.9071], ["O", 0.7734, 0.0753, 0.8879], ["O", 0.6785, 0.7077, 0.9144], ["Al", 0.8038, 0.8114, 0.9439], ["O", 0.4895, 0.593, 0.7313], ["N", 0.3569, 0.3608, 0.69], ["O", 0.0573, 0.2891, 0.9131], ["O", 0.1488, 0.672, 0.8312], ["Al", 0.4862, 0.7797, 0.8476], ["O", 0.5714, 0.8796, 0.7219], ["N", 0.346, 0.2284, 0.954], ["O", 0.3681, 0.038, 0.7334], ["N", 0.385, 0.6059, 0.8284], ["O", 0.5982, 0.7454, 0.633], ["Al", 0.8893, 0.1246, 0.9176], ["O", 0.6585, 0.1585, 0.8341]]}, "structure_after_r2scan": {"lattice_angstrom": [[9.567, 5.524, 0.0], [-9.567, 5.524, 0.0], [0.0, 0.0, 47.214]], "sites_fractional": [["Ga", 0.0029, 0.4965, 0.5934], ["Ga", 0.1657, 0.8326, 0.5924], ["Ga", 0.9946, 0.9953, 0.5922], ["Ga", 0.1538, 0.3248, 0.5932], ["Ga", 0.331, 0.6708, 0.5958], ["Ga", 0.3271, 0.1637, 0.5979], ["Ga", 0.4976, 0.4913, 0.5941], ["Ga", 0.6554, 0.8236, 0.5945], ["Ga", 0.5016, 0.9997, 0.5935], ["Ga", 0.6633, 0.3257, 0.595], ["Ga", 0.831, 0.6644, 0.5922], ["Ga", 0.8279, 0.16, 0.5932], ["N", 0.1645, 0.6662, 0.58], ["N", 0.3325, 0.001, 0.5811], ["N", 0.164, 0.1634, 0.581], ["N", 0.3285, 0.4954, 0.583], ["N", 0.4985, 0.8327, 0.5799], ["N", 0.4955, 0.3248, 0.581], ["N", 0.6618, 0.6609, 0.5802], ["N", 0.8251, 0.9905, 0.5805], ["N", 0.6661, 0.1651, 0.5796], ["N", 0.8321, 0.4957, 0.5822], ["N", 0.9979, 0.8303, 0.5795], ["N", 0.9916, 0.3277, 0.5787], ["Ga", 0.167, 0.6669, 0.5391], ["Ga", 0.3339, 0.0013, 0.5397], ["Ga", 0.1678, 0.1667, 0.5395], ["Ga", 0.3329, 0.4998, 0.5403], ["Ga", 0.5001, 0.8336, 0.5392], ["Ga", 0.499, 0.3313, 0.5398], ["Ga", 0.6658, 0.6663, 0.5391], ["Ga", 0.8315, 0.9985, 0.5392], ["Ga", 0.6667, 0.1667, 0.539], ["Ga", 0.833, 0.4986, 0.5398], ["Ga", 0.0002, 0.8331, 0.5386], ["Ga", 0.9986, 0.3326, 0.5384], ["N", 0.0, 0.5, 0.5257], ["N", 0.1667, 0.8333, 0.5257], ["N", 0.0, 0.0, 0.5257], ["N", 0.1667, 0.3333, 0.5257], ["N", 0.3333, 0.6667, 0.5257], ["N", 0.3333, 0.1667, 0.5257], ["N", 0.5, 0.5, 0.5257], ["N", 0.6667, 0.8333, 0.5257], ["N", 0.5, 0.0, 0.5257], ["N", 0.6667, 0.3333, 0.5257], ["N", 0.8333, 0.6667, 0.5257], ["N", 0.8333, 0.1667, 0.5257], ["Ga", 0.0, 0.5, 0.4842], ["Ga", 0.1667, 0.8333, 0.4842], ["Ga", 0.0, 0.0, 0.4842], ["Ga", 0.1667, 0.3333, 0.4842], ["Ga", 0.3333, 0.6667, 0.4842], ["Ga", 0.3333, 0.1667, 0.4842], ["Ga", 0.5, 0.5, 0.4842], ["Ga", 0.6667, 0.8333, 0.4842], ["Ga", 0.5, 0.0, 0.4842], ["Ga", 0.6667, 0.3333, 0.4842], ["Ga", 0.8333, 0.6667, 0.4842], ["Ga", 0.8333, 0.1667, 0.4842], ["N", 0.1667, 0.6667, 0.4707], ["N", 0.3333, 1.0, 0.4707], ["N", 0.1667, 0.1667, 0.4707], ["N", 0.3333, 0.5, 0.4707], ["N", 0.5, 0.8333, 0.4707], ["N", 0.5, 0.3333, 0.4707], ["N", 0.6667, 0.6667, 0.4707], ["N", 0.8333, 1.0, 0.4707], ["N", 0.6667, 0.1667, 0.4707], ["N", 0.8333, 0.5, 0.4707], ["N", 0.0, 0.8333, 0.4707], ["N", 1.0, 0.3333, 0.4707], ["Ga", 0.1667, 0.6667, 0.4292], ["Ga", 0.3333, 1.0, 0.4292], ["Ga", 0.1667, 0.1667, 0.4292], ["Ga", 0.3333, 0.5, 0.4292], ["Ga", 0.5, 0.8333, 0.4292], ["Ga", 0.5, 0.3333, 0.4292], ["Ga", 0.6667, 0.6667, 0.4292], ["Ga", 0.8333, 1.0, 0.4292], ["Ga", 0.6667, 0.1667, 0.4292], ["Ga", 0.8333, 0.5, 0.4292], ["Ga", 0.0, 0.8333, 0.4292], ["Ga", 1.0, 0.3333, 0.4292], ["N", 0.0, 0.5, 0.4157], ["N", 0.1667, 0.8333, 0.4157], ["N", 0.0, 0.0, 0.4157], ["N", 0.1667, 0.3333, 0.4157], ["N", 0.3333, 0.6667, 0.4157], ["N", 0.3333, 0.1667, 0.4157], ["N", 0.5, 0.5, 0.4157], ["N", 0.6667, 0.8333, 0.4157], ["N", 0.5, 0.0, 0.4157], ["N", 0.6667, 0.3333, 0.4157], ["N", 0.8333, 0.6667, 0.4157], ["N", 0.8333, 0.1667, 0.4157], ["Ga", 0.0, 0.5, 0.3742], ["Ga", 0.1667, 0.8333, 0.3742], ["Ga", 0.0, 0.0, 0.3742], ["Ga", 0.1667, 0.3333, 0.3742], ["Ga", 0.3333, 0.6667, 0.3742], ["Ga", 0.3333, 0.1667, 0.3742], ["Ga", 0.5, 0.5, 0.3742], ["Ga", 0.6667, 0.8333, 0.3742], ["Ga", 0.5, 0.0, 0.3742], ["Ga", 0.6667, 0.3333, 0.3742], ["Ga", 0.8333, 0.6667, 0.3742], ["Ga", 0.8333, 0.1667, 0.3742], ["N", 0.1667, 0.6667, 0.3607], ["N", 0.3333, 1.0, 0.3607], ["N", 0.1667, 0.1667, 0.3607], ["N", 0.3333, 0.5, 0.3607], ["N", 0.5, 0.8333, 0.3607], ["N", 0.5, 0.3333, 0.3607], ["N", 0.6667, 0.6667, 0.3607], ["N", 0.8333, 1.0, 0.3607], ["N", 0.6667, 0.1667, 0.3607], ["N", 0.8333, 0.5, 0.3607], ["N", 0.0, 0.8333, 0.3607], ["N", 1.0, 0.3333, 0.3607], ["H", 0.3333, 1.0, 0.3391], ["H", 0.1667, 0.1667, 0.3391], ["H", 0.3333, 0.5, 0.3391], ["H", 0.5, 0.8333, 0.3391], ["H", 0.6667, 0.6667, 0.3391], ["H", 0.6667, 0.1667, 0.3391], ["H", 0.8333, 0.5, 0.3391], ["H", 0.0, 0.8333, 0.3391], ["H", 1.0, 0.3333, 0.3391], ["Ga", 0.0038, 0.5058, 0.9976], ["Ga", 0.1645, 0.8339, 0.0034], ["Ga", 0.0008, 0.9959, 0.9973], ["Ga", 0.1703, 0.3408, 0.0008], ["Ga", 0.3383, 0.6719, 0.0022], ["Ga", 0.3389, 0.1792, 0.9946], ["Ga", 0.5044, 0.5022, 0.0052], ["Ga", 0.6704, 0.837, 0.0024], ["Ga", 0.5061, 0.0071, 0.0011], ["Ga", 0.6736, 0.3377, 0.0028], ["Ga", 0.8377, 0.6744, 0.0012], ["Ga", 0.8381, 0.169, 0.9945], ["N", 0.1687, 0.6677, 0.0142], ["N", 0.3361, 0.0083, 0.0112], ["N", 0.1692, 0.1701, 0.0112], ["N", 0.3358, 0.504, 0.0156], ["N", 0.5041, 0.84, 0.0148], ["N", 0.5031, 0.3325, 0.0141], ["N", 0.6702, 0.6708, 0.0153], ["N", 0.8396, 0.0069, 0.0121], ["N", 0.675, 0.1698, 0.0136], ["N", 0.8408, 0.5074, 0.0139], ["N", 0.0014, 0.8355, 0.0161], ["N", 0.9994, 0.3363, 0.012], ["Ga", 0.1658, 0.6656, 0.0553], ["Ga", 0.3343, 0.0027, 0.0541], ["Ga", 0.167, 0.1664, 0.0535], ["Ga", 0.3325, 0.5001, 0.0561], ["Ga", 0.5006, 0.8343, 0.0557], ["Ga", 0.4994, 0.3313, 0.0553], ["Ga", 0.6681, 0.6679, 0.056], ["Ga", 0.8358, 0.0029, 0.0539], ["Ga", 0.6691, 0.1667, 0.0547], ["Ga", 0.8356, 0.5019, 0.055], ["Ga", 0.9994, 0.8338, 0.056], ["Ga", 0.9986, 0.3332, 0.0538], ["N", 0.0, 0.5, 0.0686], ["N", 0.1667, 0.8333, 0.0686], ["N", 0.0, 0.0, 0.0686], ["N", 0.1667, 0.3333, 0.0686], ["N", 0.3333, 0.6667, 0.0686], ["N", 0.3333, 0.1667, 0.0686], ["N", 0.5, 0.5, 0.0686], ["N", 0.6667, 0.8333, 0.0686], ["N", 0.5, 0.0, 0.0686], ["N", 0.6667, 0.3333, 0.0686], ["N", 0.8333, 0.6667, 0.0686], ["N", 0.8333, 0.1667, 0.0686], ["Ga", 0.0, 0.5, 0.11], ["Ga", 0.1667, 0.8333, 0.11], ["Ga", 0.0, 0.0, 0.11], ["Ga", 0.1667, 0.3333, 0.11], ["Ga", 0.3333, 0.6667, 0.11], ["Ga", 0.3333, 0.1667, 0.11], ["Ga", 0.5, 0.5, 0.11], ["Ga", 0.6667, 0.8333, 0.11], ["Ga", 0.5, 0.0, 0.11], ["Ga", 0.6667, 0.3333, 0.11], ["Ga", 0.8333, 0.6667, 0.11], ["Ga", 0.8333, 0.1667, 0.11], ["N", 0.1667, 0.6667, 0.1236], ["N", 0.3333, 1.0, 0.1236], ["N", 0.1667, 0.1667, 0.1236], ["N", 0.3333, 0.5, 0.1236], ["N", 0.5, 0.8333, 0.1236], ["N", 0.5, 0.3333, 0.1236], ["N", 0.6667, 0.6667, 0.1236], ["N", 0.8333, 1.0, 0.1236], ["N", 0.6667, 0.1667, 0.1236], ["N", 0.8333, 0.5, 0.1236], ["N", 0.0, 0.8333, 0.1236], ["N", 1.0, 0.3333, 0.1236], ["Ga", 0.1667, 0.6667, 0.165], ["Ga", 0.3333, 1.0, 0.165], ["Ga", 0.1667, 0.1667, 0.165], ["Ga", 0.3333, 0.5, 0.165], ["Ga", 0.5, 0.8333, 0.165], ["Ga", 0.5, 0.3333, 0.165], ["Ga", 0.6667, 0.6667, 0.165], ["Ga", 0.8333, 1.0, 0.165], ["Ga", 0.6667, 0.1667, 0.165], ["Ga", 0.8333, 0.5, 0.165], ["Ga", 0.0, 0.8333, 0.165], ["Ga", 1.0, 0.3333, 0.165], ["N", 0.0, 0.5, 0.1786], ["N", 0.1667, 0.8333, 0.1786], ["N", 0.0, 0.0, 0.1786], ["N", 0.1667, 0.3333, 0.1786], ["N", 0.3333, 0.6667, 0.1786], ["N", 0.3333, 0.1667, 0.1786], ["N", 0.5, 0.5, 0.1786], ["N", 0.6667, 0.8333, 0.1786], ["N", 0.5, 0.0, 0.1786], ["N", 0.6667, 0.3333, 0.1786], ["N", 0.8333, 0.6667, 0.1786], ["N", 0.8333, 0.1667, 0.1786], ["Ga", 0.0, 0.5, 0.22], ["Ga", 0.1667, 0.8333, 0.22], ["Ga", 0.0, 0.0, 0.22], ["Ga", 0.1667, 0.3333, 0.22], ["Ga", 0.3333, 0.6667, 0.22], ["Ga", 0.3333, 0.1667, 0.22], ["Ga", 0.5, 0.5, 0.22], ["Ga", 0.6667, 0.8333, 0.22], ["Ga", 0.5, 0.0, 0.22], ["Ga", 0.6667, 0.3333, 0.22], ["Ga", 0.8333, 0.6667, 0.22], ["Ga", 0.8333, 0.1667, 0.22], ["N", 0.1667, 0.6667, 0.2336], ["N", 0.3333, 1.0, 0.2336], ["N", 0.1667, 0.1667, 0.2336], ["N", 0.3333, 0.5, 0.2336], ["N", 0.5, 0.8333, 0.2336], ["N", 0.5, 0.3333, 0.2336], ["N", 0.6667, 0.6667, 0.2336], ["N", 0.8333, 1.0, 0.2336], ["N", 0.6667, 0.1667, 0.2336], ["N", 0.8333, 0.5, 0.2336], ["N", 0.0, 0.8333, 0.2336], ["N", 1.0, 0.3333, 0.2336], ["H", 0.3333, 1.0, 0.2552], ["H", 0.1667, 0.1667, 0.2552], ["H", 0.3333, 0.5, 0.2552], ["H", 0.5, 0.8333, 0.2552], ["H", 0.6667, 0.6667, 0.2552], ["H", 0.6667, 0.1667, 0.2552], ["H", 0.8333, 0.5, 0.2552], ["H", 0.0, 0.8333, 0.2552], ["H", 1.0, 0.3333, 0.2552], ["O", 0.4581, 0.8827, 0.8195], ["O", 0.2164, 0.9961, 0.9377], ["N", 0.998, 0.8344, 0.6836], ["O", 0.5481, 0.0145, 0.962], ["B", 0.4475, 0.86, 0.788], ["O", 0.4692, 0.4864, 0.9669], ["N", 0.1501, 0.4431, 0.6706], ["N", 0.0078, 0.521, 0.9543], ["N", 0.2602, 0.3956, 0.8617], ["O", 0.7984, 0.1198, 0.6316], ["O", 0.5477, 0.4778, 0.632], ["Al", 0.2601, 0.1792, 0.6751], ["Al", 0.6952, 0.4073, 0.733], ["N", 0.4548, 0.4684, 0.7764], ["O", 0.8022, 0.4962, 0.7613], ["Al", 0.6923, 0.1597, 0.7609], ["O", 0.5243, 0.2454, 0.8016], ["Al", 0.2369, 0.3267, 0.8971], ["O", 0.5897, 0.4278, 0.8767], ["B", 0.8931, 0.4635, 0.7738], ["N", 0.8488, 0.196, 0.9521], ["O", 0.7116, 0.462, 0.834], ["O", 0.8377, 0.9505, 0.9191], ["Al", 0.0206, 0.3601, 0.9443], ["B", 0.2632, 0.1346, 0.9316], ["Al", 0.3503, 0.534, 0.9494], ["B", 0.4101, 0.3735, 0.9469], ["Al", 0.9488, 0.2689, 0.8017], ["Al", 0.3432, 0.9914, 0.6456], ["B", 0.8403, 0.402, 0.6863], ["O", 0.9563, 0.1448, 0.7827], ["N", 0.8317, 0.4918, 0.7036], ["Al", 0.6982, 0.354, 0.8919], ["Al", 0.1386, 0.2781, 0.8338], ["O", 0.2265, 0.1698, 0.9075], ["O", 0.3513, 0.9741, 0.6815], ["B", 0.3829, 0.8139, 0.8988], ["B", 0.0864, 0.3962, 0.6448], ["N", 0.4942, 0.4711, 0.8331], ["O", 0.6569, 0.6094, 0.682], ["Al", 0.1647, 0.7058, 0.7589], ["Al", 0.1884, 0.8938, 0.7005], ["O", 0.4493, 0.6705, 0.6746], ["O", 0.306, 0.8098, 0.7806], ["O", 0.4952, 0.764, 0.7785], ["O", 0.6288, 0.226, 0.734], ["O", 0.8951, 0.9811, 0.7282], ["B", 0.484, 0.4852, 0.7478], ["O", 0.8379, 0.698, 0.6313], ["B", 0.3803, 0.4902, 0.8444], ["O", 0.6499, 0.2949, 0.6343], ["Al", 0.197, 0.6183, 0.6585], ["O", 0.8066, 0.6505, 0.9624], ["Al", 0.9601, 0.1408, 0.7468], ["Al", 0.4609, 0.7403, 0.7413], ["B", 0.4636, 0.7148, 0.6477], ["N", 0.3406, 0.1634, 0.6393], ["O", 0.1807, 0.399, 0.9625], ["Al", 0.6717, 0.6456, 0.6473], ["O", 0.0609, 0.4985, 0.6306], ["O", 0.5176, 0.8421, 0.913], ["Al", 0.6885, 0.8753, 0.8945], ["O", 0.1244, 0.7996, 0.9644], ["B", 0.8269, 0.7714, 0.7879], ["Al", 0.2085, 0.5733, 0.8194], ["Al", 0.997, 0.8413, 0.646], ["O", 0.8311, 0.3485, 0.8749], ["O", 0.0343, 0.5499, 0.7749], ["B", 0.2639, 0.0965, 0.8244], ["Al", 0.1696, 0.3343, 0.6966], ["Al", 0.5201, 0.6245, 0.7997], ["N", 0.1928, 0.0681, 0.7074], ["B", 0.6004, 0.4575, 0.847], ["O", 0.0673, 0.2788, 0.6294], ["O", 0.5493, 0.0217, 0.7804], ["N", 0.3147, 0.0117, 0.8298], ["Al", 0.9927, 0.9941, 0.6988], ["Al", 0.7368, 0.0051, 0.7094], ["B", 0.0576, 0.8742, 0.7575], ["Al", 0.495, 0.0708, 0.814], ["N", 0.949, 0.8183, 0.777], ["O", 0.1265, 0.4001, 0.8093], ["Al", 0.9648, 0.6778, 0.7055], ["B", 0.2511, 0.0567, 0.7344], ["O", 0.0936, 0.2786, 0.7282], ["Al", 0.5194, 0.8473, 0.9498], ["Al", 0.6823, 0.1569, 0.6524], ["B", 0.2134, 0.6729, 0.7094], ["Al", 0.1838, 0.6929, 0.9467], ["N", 0.3469, 0.7103, 0.634], ["O", 0.1644, 0.0149, 0.7579], ["O", 0.6599, 0.8248, 0.9633], ["N", 0.3863, 0.8334, 0.8703], ["Al", 0.2806, 0.8411, 0.8415], ["B", 0.1025, 0.9111, 0.9531], ["Al", 0.5046, 0.1032, 0.707], ["Al", 0.8006, 0.1941, 0.8592], ["O", 0.9803, 0.9839, 0.6312], ["Al", 0.5157, 0.318, 0.6496], ["O", 0.2667, 0.765, 0.9158], ["B", 0.4607, 0.3439, 0.7045], ["O", 0.63, 0.0834, 0.6863], ["O", 0.8397, 0.3142, 0.6691], ["Al", 0.6695, 0.1841, 0.9449], ["N", 0.9872, 0.9282, 0.9605], ["O", 0.613, 0.2073, 0.9133], ["N", 0.5296, 0.4084, 0.7293], ["O", 0.5067, 0.2652, 0.6871], ["O", 0.9465, 0.2112, 0.8386], ["N", 0.1457, 0.6956, 0.6877], ["O", 0.7996, 0.1367, 0.7371], ["O", 0.7381, 0.4937, 0.9171], ["N", 0.3486, 0.6911, 0.9618], ["Al", 0.7004, 0.3256, 0.8146], ["Al", 0.4237, 0.3342, 0.8027], ["Al", 0.9401, 0.1052, 0.6502], ["O", 0.0908, 0.1656, 0.6741], ["O", 0.639, 0.806, 0.8615], ["O", 0.837, 0.0024, 0.6786], ["O", 0.5065, 0.0231, 0.6321], ["N", 0.2719, 0.6648, 0.7326], ["N", 0.2423, 0.2018, 0.8179], ["O", 0.1635, 0.8626, 0.6319], ["N", 0.3985, 0.4437, 0.9207], ["N", 0.0824, 0.787, 0.7355], ["Al", 0.8247, 0.5099, 0.9486], ["O", 0.7041, 0.3417, 0.9644], ["Al", 0.4944, 0.5665, 0.6949], ["O", 0.7052, 0.7236, 0.799], ["N", 0.822, 0.3196, 0.7876], ["Al", 0.5992, 0.5323, 0.9067], ["O", 0.7733, 0.076, 0.8872], ["O", 0.6793, 0.708, 0.9144], ["Al", 0.802, 0.811, 0.9433], ["O", 0.4812, 0.5944, 0.7316], ["N", 0.3583, 0.3674, 0.6894], ["O", 0.0584, 0.288, 0.9131], ["O", 0.1513, 0.6776, 0.8321], ["Al", 0.489, 0.7871, 0.8474], ["O", 0.577, 0.8772, 0.7218], ["N", 0.3507, 0.2322, 0.9545], ["O", 0.3686, 0.0456, 0.7332], ["N", 0.3888, 0.6124, 0.829], ["O", 0.5961, 0.749, 0.6329], ["Al", 0.8895, 0.126, 0.9166], ["O", 0.6607, 0.1677, 0.8344]]}, "definitions": "The barrier for holes is the channel's valence edge less the insulator's, and that for electrons is the insulator's conduction edge less the channel's. By our own rule, the glass's valence edge passes over one filled level for every 20 anions, which in oxides usually puts it 0.2 to 0.7 eV under the highest, and with nitrogen can put it further. Its conduction edge passes over up to as many empty levels that are spread over fewer than ten atoms.", "run_times": ["r²SCAN and HSE06 on the channel's crystal (4 atoms): 11 s on 16 vCPUs (Intel Xeon).", "melt, quench and vibrations of the glass with PET-MAD, 6 runs (129 atoms): 2,514 to 3,375 s each on 4 vCPUs (AMD EPYC).", "r²SCAN relaxation of the glass in the DFT code, 6 runs (129 atoms): 149 to 229 s each on 16 vCPUs (AMD EPYC, Intel Xeon).", "levels of the glass in the DFT code, once with HSE06 and twice with dielectric-dependent PBE0, 6 runs (129 atoms): 177 to 288 s each on 16 vCPUs (AMD EPYC, Intel Xeon).", "melt and quench of the insulator on the channel with PET-MAD, 10 runs (314 atoms): 921 to 5,056 s each on 16 vCPUs (AMD EPYC, Intel Xeon).", "r²SCAN relaxation of the stack in the DFT code, 10 runs (404 atoms): 384 to 1,443 s each on 16 vCPUs (AMD EPYC, Intel Xeon)."]}